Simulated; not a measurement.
{"formula": "Na2UZrN4", "space_group": "P2/m", "property": "relaxed structure and formation energy", "method": {"name": "r²SCAN", "program": "dft", "known_error": "On compounds of Pa to Cm in our tests, with or without rVV10, it missed over 50 measured formation enthalpies by 0.07 to 0.08 eV per atom and 147 volumes by 2.2% on average. Its competing phases and elements may have used any of our builds. Put on one zero, their energies agreed within 0.13 meV per atom in nine of ten, but about one magnetic run in fifty ended in another state."}, "notes": ["A learned potential took the relaxation's first steps, and DFT finished it. No distortion of lower symmetry was looked for, except any that an order of spins or orbitals brings, so the crystal may be unstable against one.", "The values with spin–orbit coupling rest on a further run, with no atom moved. All the others leave it out. With Pa to Cm we haven't tested the coupling's effect on the formation energy against measurement, and it can differ much between functionals and between programs.", "The hull is built from a list of measured and predicted phases of these elements, in the same method. Most of those were relaxed by a learned potential and then loosely by DFT, which in a few left the potential's cell as it was.", "In our tests the cohesive energies of 22 transition metals missed by 0.4 eV per atom on average, and a compound carries its elements' errors in proportion.", "In our tests the cohesive energies of Th to Cm missed by up to 1 eV per atom.", "A label such as Na1 counts that element's sites, in the structure's order.", "The formation energy is relative to bcc Na, α-U, ω-Zr (lower in r²SCAN than its usual form) and N₂ molecules.", "Our list of phases has no other structure of this formula, so none was compared.", "In our tests against measurement, r²SCAN bound U₂N₃ too strongly, by 0.12 to 0.15 eV per atom, though it had UN's formation energy right.", "Uranium has no stable isotope, so this crystal is radioactive.", "The gap in r²SCAN is typically 20 to 30% too narrow, by our tests.", "With spin–orbit coupling a gap in r²SCAN is usually too narrow, so it needn't be nearer the real one than the gap without."], "structure": {"cell": {"a": 5.756, "b": 3.428, "c": 5.926, "beta": 108.19}, "sites": [["Na", "1a", 0, 0, 0], ["Na", "1e", 0.5, 0.5, 0], ["U", "1f", 0, 0.5, 0.5], ["Zr", "1g", 0.5, 0, 0.5], ["N", "2m", 0.2235, 0, 0.6892], ["N", "2n", 0.2613, 0.5, 0.313]], "relaxed_in": "r²SCAN", "before_relaxation": {"source": "a calculated one from the Alexandria database", "space_group": "P2/m", "cell": {"a": 5.793, "b": 3.445, "c": 5.99, "beta": 108.19}, "sites": [["Na", "1a", 0, 0, 0], ["Na", "1e", 0.5, 0.5, 0], ["U", "1f", 0, 0.5, 0.5], ["Zr", "1g", 0.5, 0, 0.5], ["N", "2m", 0.2212, 0, 0.6876], ["N", "2n", 0.2607, 0.5, 0.3129]]}}, "values": {"formation_energy_eV_per_atom": -1.295, "energy_above_hull_meV_per_atom": 0, "cohesive_energy_eV_per_atom": 5.35, "band_gap_eV": 1.12, "gap_is_direct": false, "least_direct_gap_eV": 1.32, "density_g_per_cm3": 6.45, "volume_Å3_per_atom": 13.88, "magnetic_order": "none", "formation_energy_with_spin_orbit_eV_per_atom": -1.323, "band_gap_with_spin_orbit_eV": 0.84, "least_direct_gap_with_spin_orbit_eV": 1.2, "dimensions_of_bonding": 3, "is_polar": false, "nearest_neighbours_Å": {"U–N": 2.13, "Zr–N": 2.21, "Na–N": 2.55}, "neighbours": {"Na1": "6 N (2 at 2.55 and 4 at 2.63 Å) [NaN₆ octahedron, angles 78 to 102°]", "Na2": "6 N (2 at 2.63 and 4 at 2.65 Å) [NaN₆ octahedron, angles 81 to 99°]", "U": "6 N (2 at 2.13 and 4 at 2.22 Å), 4 Zr at 3.35 Å, 6 Na (4 at 3.42 and 2 at 3.43 Å) and 2 U at 3.43 Å [UN₆ octahedron, angles 79 to 101°]", "Zr": "6 N (2 at 2.21 and 4 at 2.26 Å), 4 U at 3.35 Å, 6 Na (4 at 3.42 and 2 at 3.43 Å) and 2 Zr at 3.43 Å [ZrN₆ octahedron, angles 80 to 100°]", "N1": "1 Zr at 2.21 Å, 2 U at 2.22 Å and 3 Na (1 at 2.55 and 2 at 2.65 Å)", "N2": "1 U at 2.13 Å, 2 Zr at 2.26 Å and 3 Na at 2.63 Å"}, "shortest_distances_of_other_pairs_Å": {"Na–Na": 3.35}, "lowest_mixture_of_other_formulas": [{"formula": "Na3U2ZrN6", "space_group": "C2/m", "share_of_atoms": 0.75, "formation_energy_eV_per_atom": -1.292, "structure_is_from": "Alexandria"}, {"formula": "NaZr2N3", "space_group": "P-3m1", "share_of_atoms": 0.188, "formation_energy_eV_per_atom": -1.599, "structure_is_from": "our own calculations"}, {"formula": "NaN2", "space_group": "P4/mmm", "share_of_atoms": 0.047, "formation_energy_eV_per_atom": -0.142, "structure_is_from": "OQMD"}, {"formula": "Na", "share_of_atoms": 0.016}], "energy_above_that_mixture_meV_per_atom": -20}, "notes_on_the_results": {"notes": ["Through its 6 N, Na1 shares edges with 6 Na, 4 U and 2 Zr, and corners with 6 Zr. Through its 6 N, Na2 shares edges with 6 Na, 2 U and 4 Zr, and corners with 6 U. Through its 6 N, U shares edges with 6 Na, 2 U and 4 Zr, and corners with 6 Na. Through its 6 N, Zr shares edges with 6 Na, 4 U and 2 Zr, and corners with 6 Na.", "The relaxed crystal is itself among the listed phases, one from Alexandria.", "No moments survive from a start with parallel spins.", "The band gap is indirect, from the zone-boundary point k = (0.5, 0.5, 0) to the zone-boundary point k = (0.5, 0, −0.5). The least direct gap lies at the zone-boundary point k = (0.5, 0, 0). Here k is in the reciprocal axes of the conventional cell."]}, "run_times": {"relaxation_and_ground_state": ["The learned potential PET-OMat, first guess at the structure, which DFT may not use (8 atoms): 9 s on 4 vCPUs (AMD EPYC).", "r²SCAN single point, 3 runs (8 atoms): from 8 s (54 k-points) to 15 s (336 k-points) on 4 vCPUs (Intel Xeon), summing to 32 s.", "r²SCAN relaxation (8 atoms, 80 k-points, 7 steps): 44 s on 4 vCPUs (Intel Xeon).", "r²SCAN single point with band energies, 2 runs (8 atoms, 80 k-points): 6 s (bands at 16 k-points) and 9 s (bands at 135 k-points) on 4 vCPUs (Intel Xeon).", "r²SCAN+SOC single point with band energies (8 atoms, 54 k-points, bands at 13 k-points): 15 s on 4 vCPUs (Intel Xeon).", "r²SCAN+SOC single point with band energies (8 atoms, 54 k-points, with a search for the band edges over many further k-points): 7 s on 16 vCPUs (Intel Xeon).", "Together these used 9.5 vCPU-minutes."]}}